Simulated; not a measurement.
{"formula": "PbTe", "space_group": "Fm-3m", "property": "the electronic and static permittivities, Born charges and optical vibrations at Γ", "method": {"name": "the dielectric response, starting from the crystal as relaxed in revPBE", "program": "our DFT code", "run_in": "revPBE", "as_run": ["Our DFT code calculated the response to a field and the vibrations at Γ by perturbation theory in revPBE, for the relaxed crystal."], "by_quantity": ["birefringence: revPBE, of the electrons alone, at long wavelengths; in size", "refractive index: revPBE, of the electrons alone, at long wavelengths"], "in_general": "Perturbation theory gives the electronic permittivity and, except in most magnets, the Born charges. Where it can't take the ground state's functional, another stands in. Harmonic vibrations give the ions' part. Against measurements, r²SCAN's electronic permittivity was typically 5% off (HSE06's 2%), at worst 31% high or 66% low, and the top frequency 3%. Across 120 crystals, r²SCAN's static permittivity was typically 4% off below 20, and 21% above. Our DFT code gives the electrons' response and force constants. A repeat uses VASP. Our own scripts take slopes where runs give only forces or Berry phases, impose symmetry and sum rules, find the modes, and apply Gonze and Lee's formulas."}, "notes": ["Our DFT code calculated the response to a field and the vibrations at Γ by perturbation theory in revPBE, for the relaxed crystal."], "caution": "Some of these results are doubtful; see the notes after them.", "values": {"electronic_permittivity": 24.65, "static_permittivity": null, "refractive_index": 4.965, "birefringence": 0, "lowest_optical_vibration_at_Γ_in_cm⁻¹": -9, "highest_vibration_at_Γ_without_the_longitudinal_shift_in_cm⁻¹": -9, "highest_vibration_at_Γ_with_the_longitudinal_shift_in_cm⁻¹": 105}, "structure": {"cell": {"a": 6.63}, "sites": [["Pb", "4a", 0, 0, 0], ["Te", "4b", 0.5, 0.5, 0.5]], "relaxed_in": "revPBE", "starting_structure": "a measured one from the Crystallography Open Database"}, "notes_on_the_results": {"notes": ["Electronic permittivity ε∞, with the ions held: 24.65. Well below the gap and above the vibrations, the mean gives a refractive index of 4.965. In revPBE, whose gaps are usually too narrow, the least direct gap is only 0.93 eV, and spin–orbit coupling is left out, so the index and the figures that follow from it may be far off.", "Born charges in e, as means over directions: Pb +5.68, Te −5.68.", "The static permittivity is too unsure to count as a result. A polar vibration, at 9i cm⁻¹, is too near zero to tell whether the crystal would distort, since for such a vibration a real frequency under 20 cm⁻¹ can't be told from an imaginary one. From the electrons and the real vibrations alone, the static permittivity would be 24.6.", "Optical vibrations at Γ, without the longitudinal shift, in cm⁻¹: 9i* (×3). Those marked * are infrared-active. With the field that a long polar wave brings, the highest frequency in any direction is 105 cm⁻¹."], "on_the_method": {"caveats": ["In revPBE, whose gaps are usually too narrow, the least direct gap is only 0.93 eV, and spin–orbit coupling is left out, so the index and the figures that follow from it may be far off.", "The static permittivity is too unsure to count as a result. A polar vibration, at 9i cm⁻¹, is too near zero to tell whether the crystal would distort, since for such a vibration a real frequency under 20 cm⁻¹ can't be told from an imaginary one."]}}, "run_times": {"this_calculation": ["Our DFT code, revPBE DFPT Γ-point phonons, permittivity and Born charges with their ground state (2 atoms, 7×7×7 k-mesh, 12×12×12 non-uniform k-mesh for the field's response in a reduced basis): 1.7 min on 4 vCPUs (Intel Xeon).", "Our DFT code, revPBE DFPT Γ-point phonons with their ground state (2 atoms, 11×11×11 k-mesh): 36 s on 4 vCPUs (Intel Xeon).", "Together these used 9.1 vCPU-minutes."]}}